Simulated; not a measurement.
{"formula": "Cs3Bi2I6Cl3", "space_group": "P-3m1", "property": "the gap and the moments in a hybrid functional", "method": {"name": "a hybrid functional, starting from the crystal as relaxed in r²SCAN+rVV10", "program": "dft", "settings": {"hybrid": "PBE0"}, "run_in": "PBE0", "as_run": ["The DFT code calculated the crystal as relaxed in r²SCAN+rVV10, with no atom moved, in PBE0, which has 25% exact exchange at every range, with the rest of exchange and correlation from PBE."], "in_general": "Bands and any moments are made self-consistent in the hybrid from the ground state's magnetic order, with atoms held and without spin–orbit coupling. The less a crystal screens, the more exact exchange it needs. In our tests against 125 nonmagnetic solids' measured gaps, HSE06 was mostly nearer where PBE0 gave under 5 eV, which averaged 0.5 too wide. PBE0 was nearer above. Beyond 6.5 eV both fell short. The DFT code gives the levels and the moments, and our own scripts find the band edges among them.", "caveats": ["Spin–orbit coupling, which is left out, may narrow this gap. In our tests on 266 insulators with bismuth, pooled over methods from PBE and r²SCAN to hybrids and G₀W₀, it took 0.45 eV off the gap in the median, and up to 1.7."]}, "notes": ["The DFT code calculated the crystal as relaxed in r²SCAN+rVV10, with no atom moved, in PBE0, which has 25% exact exchange at every range, with the rest of exchange and correlation from PBE."], "values": {"band_gap_by_PBE0_in_eV": 3.29}, "structure": {"cell": {"a": 8.231, "c": 9.941}, "sites": [["Cs", "1a", 0, 0, 0], ["Cs", "2d", "1/3", "2/3", 0.3148], ["Bi", "2d", "1/3", "2/3", 0.8353], ["I", "6i", 0.163, 0.837, 0.67], ["Cl", "3e", 0.5, 0, 0]], "relaxed_in": "r²SCAN+rVV10", "starting_structure": "a calculated one, made by putting other elements into a structure from the Materials Project or the Crystallography Open Database and relaxing it with the learned potential PET-OMat"}, "notes_on_the_results": {"notes": ["Band gap (PBE0): 3.29 eV, indirect, from a point near k = (0.12, 0.08, 0) to Γ. At their nearest, the two edges' k-points lie 0.15 Å⁻¹ apart. The least direct gap is 3.32 eV, at Γ. Spin–orbit coupling, which is left out, may narrow this gap. In our tests on 266 insulators with bismuth, pooled over methods from PBE and r²SCAN to hybrids and G₀W₀, it took 0.45 eV off the gap in the median, and up to 1.7. r²SCAN+rVV10's own gap is 2.26 eV, and its least direct gap is 2.29 eV. Here k is in the reciprocal axes of the conventional cell."]}, "run_times": {"this_calculation": ["PBE0 single point with band energies (14 atoms, 18 k-points, bands at 4 k-points): 40 s on 16 vCPUs (AMD EPYC)."]}}